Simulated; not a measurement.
{"formula": "Ba2PdH6", "space_group": "Cmce", "property": "refractive index and optical absorption", "method": {"name": "r²SCAN by independent particles, moved to HSE06's gap, without excitons, local fields, phonons or spin–orbit coupling", "program": "dft", "known_error": "In our tests on 54 crystals with direct gaps over 1.2 eV, it missed the refractive index measured below the gap by 3% on average, while Abbe numbers were about a quarter too high, and absorption near the edge was often only half the measured."}, "notes": ["The onsets share the error of HSE06's gap. In our tests on nine compounds of Pd, Pt or Ir without moments, none an oxide, fluoride or chloride, HSE06 missed the measured gap by 0.3 eV on average, either way.", "Coordinates of k are in the reciprocal axes of the conventional cell.", "The remaining notes are on the crystal's structure and ground state.", "The gap in r²SCAN is typically 20 to 30% too narrow, by our tests."], "values": {"refractive_index_at_long_wavelengths": 2.33, "electronic_permittivity": 5.43, "refractive_index_at_589_nm": 2.69, "refractive_index_at_589_nm_by_polarisation": {"along a": 2.26, "along b": 2.89, "along c": 2.89}, "birefringence_at_long_wavelengths": 0.276, "birefringence_at_589_nm": 0.628, "abbe_number": null, "onset_of_direct_absorption_at_1_per_μm_eV": 2.56, "onset_above_band_gap_eV": 0.04, "onset_of_direct_absorption_at_10_per_μm_eV": 2.63, "direct_absorption_at_589_nm_per_μm": 0, "efficiency_of_an_ideal_solar_cell_0.5_μm_thick_by_direct_absorption_percent": 11.2}, "structure": {"cell": {"a": 14.698, "b": 5.941, "c": 5.941}, "sites": [["Ba", "8d", 0.3573, 0, 0], ["Pd", "4a", 0, 0, 0], ["H", "8d", 0.1127, 0, 0], ["H", "8e", 0.25, 0.2497, 0.25], ["H", "8f", 0, 0.199, 0.801]], "relaxed_in": "r²SCAN", "starting_structure": "a guess, made by putting other elements into another crystal's structure, and relaxing or resizing it with learned potentials"}, "ground_state": {"method": "r²SCAN", "program": "dft", "energy_above_hull_meV_per_atom": 0, "magnetic_order": "none"}, "notes_on_the_results": {"notes": ["Every transition is moved up by 0.71 eV, which makes the least direct gap 2.56 eV, as in HSE06. The band gap in HSE06 is 2.52 eV, and without phonons nothing is absorbed between the two.", "The transition across r²SCAN's least direct gap, at a point near k = (1, 0, 0.43), is allowed: its Kane energy 2|p|²/m is 1.64 eV, as a mean over polarisations (0.00 along a, 0.00 along b and 4.9 along c).", "Some polarisation reaches 1 per μm at 2.56 eV, and at 3.22 eV all of them do, a spread of 0.66 eV. By axis, it is first reached at 3.22 eV along a, 2.56 eV along b and 2.56 eV along c.", "Up to 10 eV, the mean ε₂, smoothed by 0.1 eV, has peaks of 11 at 2.9 eV, 4.5 at 6.1 eV and 4.3 at 7.0 eV.", "The mean index rises by 0.8482 from 656 to 486 nm, for an Abbe number of 2.0, which doesn't count, since the crystal absorbs at or near those wavelengths.", "Sunlight (AM1.5G) offers 6.0 mA/cm² above the band gap of 2.52 eV, of which a film 500 nm thick on a mirror, with no reflection at its front, absorbs 5.5. With only the radiative loss of a perfect absorber with that gap, a film's efficiency would be 11.2%."]}, "run_times": {"this_property": ["HSE06 single point with band energies (18 atoms, 36 k-points, bands at 8 k-points): 16 s on 16 vCPUs (AMD EPYC).", "r²SCAN single point with independent-particle optics (18 atoms, 72 k-points, 130 bands, k·p interpolation between the k-points): 67 s on 4 vCPUs (Intel Xeon).", "r²SCAN single point with independent-particle optics (18 atoms, 72 k-points, 1 k-point for the optics, 57 empty bands): 20 s on 4 vCPUs (Intel Xeon).", "Together these used 10 vCPU-minutes."]}}